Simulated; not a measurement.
{"step": "CH2OH* → CH2* + OH*", "face": "NiSi(111)", "about": "Part of a network of reactions for the thermal atomic layer deposition of NiSi on itself. The slab was cut from the crystal at rev-vdW-DF2's lattice (a = 5.156, b = 3.364, c = 5.600 Å), and is 8.2 Å thick, with its lowest 57% of atoms held and Ni and Si outermost. In rev-vdW-DF2 it had the lowest surface energy, by only 1 to 3%, of 39 endings of 9 low-index faces that aren't polar, each in its smallest cell, at chemical potentials midway between those of the film's equilibria with its two neighbouring solids. In rev-vdW-DF2's tests of this slab with Cl, CO and an adatom, a finer k-mesh than the energies' moved an energy of adsorption by up to 0.01 eV (0.8%), a wider cell (where the site was the same) by 0.009 eV (0.7%), and more held layers by 0.03 eV (2.3%), where the percentages are of those energies' mean size.", "method": "Plane-wave PAW DFT in our DFT code. rev-vdW-DF2 made the structures and vibrations, from starts that learned potentials proposed, and r²SCAN+rVV10, optB88-vdW and RPBE are single points on those structures. optB88-vdW is close kin to rev-vdW-DF2, so their agreement shows little, and RPBE has no dispersion, so it binds large fragments too weakly. A star marks what is adsorbed. Each fragment is alone in its cell on a clean face, where a film that grows is crowded and rough. Energies are electronic, with no zero-point energy unless they say so. The slab is Ni42Si48, with its lowest 51 atoms held, in a cell of 1.16 nm² by 25 Å, with a dipole correction. Its k-mesh is 2×2 shifted for structures and 3×3 shifted for energies, which are extrapolated from a Gaussian smearing of 0.2 eV. Each energy had a search for lower electronic states. rev-vdW-DF2's also tested for a magnet, and the other methods have spin only where it found one. Wavenumbers are with the slab held still, so by the reduced mass the stretch of a bond to one of its atoms is too low, by up to about half where that atom is much the lighter. Reactants and products are each at their lowest found, and apart, from runs that aren't among those timed here. Atoms count as bonded within 1.22 times the sum of their covalent radii plus 0.1 Å, and hollows of different stacking aren't told apart.", "search": "The learned potential PET-MAD began 18 scans and 40 guesses with the bonds half made, and refined the lowest, which it also tried at 24 other places. Another learned potential climbed from 32 copies of the lowest tops. DFT tried 3 of the lowest paths, and a lower one may exist. Moves between sites and conformers are taken to be faster than the step. One calculator jumped between all these structures, which is the likely cause of any warning on its trajectory's energy.", "known_errors": ["Against 15 barriers of small molecules on Ru, Rh, Ir and NiAl, derived from measurements (three are those of functionals that match molecular beams, one of them RPBE), the mean absolute error was 0.41 eV (46% of the mean size) in rev-vdW-DF2, 0.50 (55%) in r²SCAN+rVV10, 0.35 (39%) in optB88-vdW and 0.16 (18%) in RPBE. On average rev-vdW-DF2 put the 7 from the gas 0.56 eV (77%) too low, the 5 splittings on the surface 0.29 eV (31%) too low and the 3 recombinations 0.28 eV (22%) too high. In rev-vdW-DF2, 29 differences between them of over 0.2 eV (0.87 on average) were 58% off, and 86% had the right sign. So rev-vdW-DF2 missed our pass mark (0.2 eV and 25%, with differences under 50% off and 85% right in sign). RPBE met it. Trends between faces are barely tested. No measured case had a halogen, a precursor or a large ligand, or was on Mo or a silicide.", "A random 162 steps were searched again on PET-MAD alone, about three times as hard and from another seed. In rev-vdW-DF2 its top was over 0.1 eV lower (about 14% of a typical barrier) in 24, and that much higher in 11. Only 10 of the lower ones were converged saddles that lead to the products, and those were at most 0.5 eV lower.", "As a test of the program alone, VASP made r²SCAN+rVV10 single points on the same structures for 1099 steps of smaller fragments without spin. Its barriers differed from our DFT code's by a mean 0.004 eV (0.6% of their mean size), and by at most 0.03."], "outcome": "The top is a saddle that was converged on DFT's forces, with a negative curvature along its mode. DFT relaxations from its two sides gave the structures before and after it. Those could stop at 0.05 eV/Å, so either may be a shelf and no true minimum.", "top_above_the_reactants_eV": {"rev-vdW-DF2": 0.61, "r²SCAN+rVV10": 0.6, "optB88-vdW": 0.58, "RPBE": 0.65, "range": "0.07 eV, 11% of their mean size (0.03 eV without RPBE)"}, "reaction_energy_eV": {"rev-vdW-DF2": -1.61, "r²SCAN+rVV10": -1.84, "optB88-vdW": -1.65, "RPBE": -1.6, "range": "0.24 eV, 14% of their mean size (0.23 eV without RPBE)", "signs": "agree"}, "rates": {"about": "By transition-state theory, at kT/h over the highest in free energy of the top and the two sides, with no tunnelling, diffusion or count of equivalent paths. Where two fragments meet, a constant is per site, and is to be multiplied by both coverages. The adsorbate's atoms vibrate harmonically on a rigid slab, with imaginary modes and those under 50 cm⁻¹ raised to that, which understates the entropy of what is loosely bound.", "°C": [200, 300, 400], "forward": {"rev-vdW-DF2_zero_point_change_to_the_top_eV": -0.07, "rev-vdW-DF2_prefactor_over_the_top_at_300_°C_per_s": "5.3e+12", "log10_rate_constant_per_s": {"rev-vdW-DF2": [6.9, 8.0, 8.8], "r²SCAN+rVV10": [7.0, 8.1, 8.8], "optB88-vdW": [7.3, 8.3, 9.0], "RPBE": [6.5, 7.7, 8.5], "range": [0.8, 0.6, 0.5], "range_without_RPBE": [0.4, 0.3, 0.2]}}, "backward": {"rev-vdW-DF2_zero_point_change_to_the_top_eV": 0.0, "rev-vdW-DF2_prefactor_over_the_top_at_300_°C_per_s": "3.1e+12", "log10_rate_constant_per_s": {"rev-vdW-DF2": [-11.2, -7.0, -4.1], "r²SCAN+rVV10": [-13.6, -9.1, -5.9], "optB88-vdW": [-11.3, -7.1, -4.2], "RPBE": [-11.5, -7.3, -4.4], "range": [2.4, 2.1, 1.8], "range_without_RPBE": [2.4, 2.1, 1.8]}}}, "in_rev-vdW-DF2": {"apart": {"CH2OH*": "C to 1 Si; O to 1 Si", "CH2*": "C to 2 Si", "OH*": "O to 1 Si"}, "along_the_path": {"before": {"eV_against_the_top_on_the_structures_mesh": -0.3, "parting_C1–O4_Å": 1.51, "bonded": "C to 1 Si; O to 1 Si"}, "top": {"eV_against_the_top_on_the_structures_mesh": 0.0, "parting_C1–O4_Å": 1.9, "bonded": "C to 1 Si; O to 1 Si"}, "after": {"eV_against_the_top_on_the_structures_mesh": -1.55, "parting_C1–O4_Å": 3.23, "bonded": "C to 1 Ni and 1 Si; O to 1 Si"}}, "at_the_top": {"bonds_to_the_slab_Å": {"C1–Si(s)": [1.9], "O4–Si(s)": [1.79]}, "own_bonds_Å": {"C1–H2": 1.1, "C1–H3": 1.09, "O4–H5": 0.98}, "bader_charge_e": -1.04, "bader_charges_e": {"C1": -0.54, "H2": 0.06, "H3": 0.07, "O4": -1.2, "H5": 0.56}, "work_function_eV": {"clean": 4.92, "with_it": 4.43}, "largest_move_of_a_slab_atom_Å": 0.18, "wavenumbers_cm-1": "437i 150 175 214 442 524 546 643 864 929 1025 1325 2985 3108 3520", "structure_Å": "C1 0.00 0.00 1.45; H2 -0.30 -0.47 2.40; H3 0.04 1.09 1.52; O4 1.89 -0.07 1.62; H5 2.10 -0.95 1.99; Si(s) -0.56 -0.86 -0.14; Si(s) 2.56 0.02 -0.04"}}, "run_times": ["a search for a fragment's poses with the learned potential PET-MAD (95 atoms): 246 s on 16 vCPUs (AMD EPYC).", "a search for a step's saddles with the learned potential PET-MAD (95 atoms): 1,343 s on 16 vCPUs (AMD EPYC).", "rev-vdW-DF2 search for a saddle and its ends in our DFT code, with the learned potential PET-MAD choosing the steps (95 atoms): 895 s on 16 vCPUs (AMD EPYC).", "rev-vdW-DF2 relaxation of a slab in our DFT code (90 atoms): 40 s on 16 vCPUs (AMD EPYC).", "rev-vdW-DF2 single point on a slab in our DFT code, with a search for lower electronic states, 3 runs (90 to 95 atoms): 27 to 397 s each on 16 vCPUs (AMD EPYC).", "r²SCAN+rVV10 single point on a slab in our DFT code, with a search for lower electronic states, 2 runs (90 to 95 atoms): 126 to 191 s each on 16 vCPUs (AMD EPYC).", "optB88-vdW single point on a slab in our DFT code, with a search for lower electronic states, 2 runs (90 to 95 atoms): 44 to 75 s each on 16 vCPUs (AMD EPYC).", "RPBE single point on a slab in our DFT code, with a search for lower electronic states, 2 runs (90 to 95 atoms): 29 to 59 s each on 16 vCPUs (AMD EPYC).", "searches for saddles and their ends with a learned potential, and not DFT (95 atoms): 25 s on one shared H100.", "rev-vdW-DF2 force constants of an adsorbate by finite differences in our DFT code (95 atoms): 640 s on 16 vCPUs (AMD EPYC)."]}